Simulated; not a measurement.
{"formula": "Dy3CoGaS7", "space_group": "P6_3", "property": "spontaneous polarisation and its reversal", "method": {"name": "r²SCAN, by the Berry phase along a path from a relaxed non-polar structure, at 0 K", "program": "Our DFT code, with our own scripts for that structure, the path, the branch and the barrier", "known_error": "The error of these figures isn't known, since our tests against measurement counted no such run."}, "notes": ["Of four far references that were found, DFT was given only the two that a learned potential, PET-OMat, chose after relaxing each itself. No value here is the potential's.", "References were sought only in the cell of the crystal's magnetic order. An antipolar order that needs a larger cell wasn't tried, and could lie far lower, even below the crystal.", "The search can miss a real ferroelectric, as in our tests it did NaNO₂, which reverses by turning its groups.", "The remaining notes are on the crystal's structure and ground state.", "Dy is calculated as trivalent, with its 4f electrons held in the core, so their moment and levels are left out. Its PAW file is pslibrary's, regenerated with an added f projector that was set by agreement with VASP.", "r²SCAN can choose the wrong magnetic order, or give one to a crystal that really has none."], "caution": "Some of these results are doubtful; see the notes after them.", "values": {"spontaneous_polarisation_μC_per_cm2": null, "switching_barrier_upper_bound_meV_per_atom": null, "polar_well_depth_upper_bound_meV_per_atom": null, "ideal_switching_field_upper_bound_MV_per_cm": null}, "structure": {"cell": {"a": 9.579, "c": 6.138}, "sites": [["Dy", "6c", 0.1559, 0.377, 0], ["Co", "2a", 0, 0, 0.173], ["Ga", "2b", "1/3", "2/3", 0.5735], ["S", "2b", "1/3", "2/3", 0.2082], ["S", "6c", 0.0881, 0.5674, 0.7312], ["S", "6c", 0.1028, 0.2358, 0.4081]], "relaxed_in": "r²SCAN", "starting_structure": "a calculated one from the Materials Project"}, "ground_state": {"method": "r²SCAN", "program": "our DFT code", "energy_above_hull_meV_per_atom": 26, "magnetic_order_without_4f_moments": "antiferromagnetic", "kind_of_order_is_decided_in_this_method": false}, "notes_on_the_results": {"notes": ["This run failed a check, so its figures are only in these notes, as calculated, and aren't given as values. The route that was found is so long and so high that it says little of the crystal's own polarisation.", "The polarisation came out as 37.6 μC/cm², along +c. The polarisation is the change from the reference, a non-polar structure halfway to the reversed crystal, on the one branch that the Berry phase follows over 11 points of a path from there to the crystal, which are interpolated and not relaxed. It is the charge that this route carries, and one that moves other atoms, or turns whole molecules, can give another size or the opposite sign.", "Relaxed with its symmetry held, the reference has space group P-1, and came out 213 meV per atom above the crystal.", "With its own axes and origin, it has a = 6.411 Å, b = 9.168 Å, c = 9.368 Å, alpha = 62.49°, beta = 88.14° and gamma = 84.7°, with Dy at 2i (0.1772, 0.7917, 0.8006), Dy at 2i (0.3049, 0.8263, 0.3949), Dy at 2i (0.3105, 0.3658, 0.8205), Co at 1a (0, 0, 0), Co at 1d (0.5, 0, 0), Ga at 2i (0.2483, 0.4358, 0.239), S at 1b (0, 0, 0.5), S at 1c (0, 0.5, 0), S at 1e (0.5, 0.5, 0), S at 1h (0.5, 0.5, 0.5), S at 2i (0.0526, 0.6047, 0.6173), S at 2i (0.2122, 0.1098, 0.1132), S at 2i (0.2546, 0.7359, 0.1404), S at 2i (0.2875, 0.0976, 0.7695) and S at 2i (0.4644, 0.1966, 0.3644).", "From the reference to the crystal, the crystal's sites move along the polarisation by Dy +0.33, Co −0.14, Ga +0.78, S1 +0.12, S2 +0.20 and S3 −0.24 Å, measured from the mean of the S atoms. The largest shift in any direction is 1.41 Å, of Ga.", "Barrier to reversal: 213 meV per atom, since the reference is the top of the path. Another route could be easier.", "Ideal switching field: 104 MV/cm, from the path's steepest slope of the energy against the polarisation, with the whole crystal turning over at once. Real crystals switch at far lower fields, by moving the walls between domains, if they don't break down first.", "The path has a gap at every point that was calculated, and the reference's is 0.41 eV.", "Another reference, in space group P2_1/m, lies 290 meV per atom above the crystal. It gives no polarisation, since it came out with no gap, or one under 0.15 eV, which in a magnet may be a failing of the calculation.", "The search found only far references, which take a large shear, or a shift of over 1.2 Å for some atom or 0.56 Å as a root mean square. A real crystal may well not switch by so long a route.", "The remaining notes are on the crystal's structure and ground state.", "In its magnetic order, a distortion shifts atoms by up to 0.02 Å, which is averaged out in the structure that is given.", "Without a U, the gap in r²SCAN of a compound with moments on an open d shell can be several times too narrow."]}, "run_times": {"this_property": ["The learned potential PET-OMat, screening of polarisation-switching paths (48 atoms, 4 paths): 47 s on 4 vCPUs (Intel Xeon).", "Our DFT code, r²SCAN relaxation, 4 runs (48 atoms, spin-polarised): from 77 s (24 k-points, 2 steps) to 4.8 min (20 k-points, 13 steps) on 16 vCPUs, summing to 13 min.", "Our DFT code, r²SCAN single point, 2 runs (48 atoms, spin-polarised): 86 s (96 k-points) and 3.2 min (40 k-points) on 16 vCPUs.", "Our DFT code, r²SCAN single point with band energies, 3 runs (48 atoms, 40 k-points, spin-polarised): from 52 s (bands at 15 k-points) to 4.4 min (bands at 112 k-points) on 16 vCPUs, summing to 8.5 min.", "Our DFT code, r²SCAN single point with Berry-phase polarisation, 11 runs (48 atoms, 24 k-points, spin-polarised): 37 s to 5.7 min each on 16 vCPUs, summing to 30 min.", "Together these used 15 vCPU-hours."]}}